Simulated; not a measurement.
{"formula": "Ca2Ge", "space_group": "Pnma", "property": "the band gap in LAK, TASK, mTASK or HLE17, semilocal stand-ins for a hybrid", "method": {"name": "a meta-GGA made for gaps, starting from the crystal as relaxed in r²SCAN", "program": "VASP 6.6.1", "settings": {"functional": "mTASK"}, "run_in": "mTASK", "in_general": "Each meta-GGA is self-consistent on the ground state's structure and magnetic order, without spin–orbit coupling. In our tests against measured gaps, mean errors for s–p semiconductors and wide-gap insulators were: TASK +0.1 and −0.5 eV, mTASK +0.4 and +0.5, LAK −0.2 and −2.4, HLE17 −0.3 and −1.7, and r²SCAN −0.6 and −2.5. All were low for oxides with empty d shells, and TASK averaged −0.7 in oxides and fluorides. VASP gives the levels, and our own scripts find the band edges. Any check in GPAW calls Libxc through a wrapper of our own for LAK and HLE17, and makes some of its PAW files afresh.", "caveats": ["This is the usual orthorhombic Ca₂Ge. A hexagonal structure has also been reported, whose bonds are implausible."]}, "values": {"band_gap_in_mTASK_in_eV": 1.32, "excess_of_the_least_direct_gap_over_the_band_gap_in_mTASK_in_eV": 0}, "structure": {"cell": {"a": 7.654, "b": 4.832, "c": 9.015}, "sites": [["Ca", "4c", 0.0188, 0.25, 0.1768], ["Ca", "4c", 0.1531, 0.25, 0.5757], ["Ge", "4c", 0.2536, 0.25, 0.8966]], "relaxed_in": "r²SCAN", "starting_structure": "a calculated one from the Materials Project"}, "notes_on_the_results": {"notes": ["Band gap in mTASK, by VASP, on the structure that r²SCAN gave: 1.32 eV, direct, at Γ.", "Band gap in r²SCAN itself, by our DFT code in the ground state: 0.60 eV, direct, at Γ."]}, "run_times": {"this_calculation": ["VASP, mTASK ground state and band-edge search (12 atoms, 60 k-points): 8.6 min on 16 vCPUs (AMD EPYC)."]}}